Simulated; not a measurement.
{"formula": "NiRh2Ir8", "space_group": "C2/m", "property": "magnetic moments under pressure", "method": {"name": "r²SCAN, from cells of slightly less and more volume with the shape and atoms relaxed, at 0 K", "program": "dft", "known_error": "In our tests of r²SCAN on three strongly magnetic metals, the net moment's fall with pressure was within 12% of the measured one in two of them, but three times too small in YFe₂, and in 29 crystals whose d ln m/d ln V was 1 or more, another meta-GGA found no magnetic order in half, and typically differed by a factor of two in the rest."}, "notes": ["The values leave out spin–orbit coupling."], "caution": "The crystal's structure or ground state is in some doubt; see the notes after the results.", "values": {"log_moment_slope_with_log_volume": 18.3, "hydrostatic_bulk_modulus_GPa": 340}, "structure": {"cell": {"a": 13.743, "b": 3.805, "c": 6.03, "beta": 105.24}, "sites": [["Ni", "2a", 0, 0, 0], ["Rh", "4i", 0.2707, 0, 0.3599], ["Ir", "4i", 0.0901, 0, 0.4575], ["Ir", "4i", 0.1806, 0, 0.9055], ["Ir", "4i", 0.3647, 0, 0.82], ["Ir", "4i", 0.4556, 0, 0.2697]], "relaxed_in": "r²SCAN", "starting_structure": "a calculated one from the Alexandria database"}, "ground_state": {"method": "r²SCAN", "program": "dft", "energy_above_hull_meV_per_atom": 20, "magnetic_order": "antiferromagnetic", "kind_of_order_is_decided_in_this_method": false}, "notes_on_the_results": {"notes": ["With 2% less and more volume (steps of 0.02 in ln V), and the shape and atoms relaxed, in the same magnetic order, the pressure changes by +7.15 and −6.46 GPa, which is a bulk modulus of 340 GPa. Each 1% of volume changes a by 0.33%, b by 0.34% and c by 0.33%, and the angles too.", "The integral of the spin density's size, which is 0.08 μB per atom, changes by −44.08% when squeezed and by +29.08% when stretched, so d ln m/d ln V is 18.29.", "The remaining notes are on the crystal's structure and ground state.", "The magnetic order is undecided, since the lowest states are too close to rank with confidence. Only some starts reach its moments, and DFT often gives such a metal moments that the real one lacks, so this one's may not be real.", "Spin–orbit coupling takes the ground state's largest spin moment from 0.38 to 0.10 μB."]}, "run_times": {"this_property": ["r²SCAN relaxation in a fixed cell, 11 runs (22 atoms, 300 k-points, spin-polarised): from 41 s (2 steps) to 4.9 min (3 steps) on 16 vCPUs, summing to 31 min."]}}